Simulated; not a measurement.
{"formula": "AuInTe2", "space_group": "Pccm", "property": "effective masses", "method": {"name": "r²SCAN+rVV10 without spin–orbit coupling or phonons, as the bare bands' conductivity masses, averaged over each edge's carriers at 300 K", "program": "The DFT code and BoltzTraP2 26.3.1", "known_error": "In our tests against HSE06 with spin–orbit coupling, r²SCAN's mean masses were 8% off for the electrons of 12 semiconductors and 13% off for the holes of nine, which were mostly too light."}, "notes": ["The layers lie in the bc plane.", "A carrier's mass is the harmonic mean over directions.", "The distance to the next band is the least at one k-point, among the states within 0.1 eV of the edge.", "Spin–orbit coupling on its heavy atoms can change the masses markedly.", "Coordinates of k are in the reciprocal axes of the conventional cell.", "The remaining notes are on the crystal's structure and ground state.", "Without spin–orbit coupling, a narrow gap in r²SCAN+rVV10 of a compound of Sb, Te, Hg or Tl can be too wide as well as too narrow.", "With spin–orbit coupling a gap in r²SCAN+rVV10 is usually too narrow, so it needn't be nearer the real one than the gap without."], "caution": "The crystal's structure or ground state is in some doubt; see the notes after the results.", "structure": {"cell": {"a": 4.997, "b": 7.274, "c": 7.093}, "sites": [["Au", "2a", 0, 0, 0], ["In", "2g", 0, 0.5, 0.25], ["Te", "4q", 0.3116, 0.282, 0]], "relaxed_in": "r²SCAN+rVV10", "starting_structure": "a calculated one from the Alexandria database"}, "values": {"electron_mass_mₑ": 0.26, "electron_masses_by_direction_mₑ": {"along c": 0.21, "along b": 0.26, "along a": 0.34}, "electron_mass_within_layers_mₑ": 0.24, "electron_density_of_states_mass_mₑ": 0.26, "effective_density_of_conduction_states_at_300_K_per_cm3": 3.3e+18, "conduction_bottom_at": "Γ", "distance_to_the_next_conduction_band_eV": 1.31, "hole_mass_mₑ": 0.49, "hole_masses_by_direction_mₑ": {"along c": 0.25, "along b": 0.91, "along a": 0.92}, "hole_mass_within_layers_mₑ": 0.39, "hole_density_of_states_mass_mₑ": 0.57, "effective_density_of_valence_states_at_300_K_per_cm3": 1.1e+19, "valence_top_at": "zone-boundary point k = (0, 0.5, 0)", "distance_to_the_next_valence_band_eV": 0.05}, "ground_state": {"method": "r²SCAN+rVV10", "program": "dft", "energy_above_hull_meV_per_atom": 24, "magnetic_order": "none"}, "notes_on_the_results": {"notes": ["The remaining notes are on the crystal's structure and ground state.", "Another structure of this formula, one from OQMD in space group I-42m, lies 16 meV per atom below the crystal."]}, "run_times": {"this_property": ["r²SCAN+rVV10 single point with band energies (8 atoms, 90 k-points, bands at 48 k-points): 14 s on 4 vCPUs (AMD EPYC).", "r²SCAN+rVV10 single point with band energies, 5 runs (8 atoms, 90 k-points): from 6 s (bands at 133 k-points) to 14 s (bands at 320 k-points) on 16 vCPUs (AMD EPYC), summing to 53 s.", "BoltzTraP2, band interpolation and Boltzmann transport (8 atoms, 3 bands, 611 irreducible k-points): 15 s on 4 vCPUs (AMD EPYC).", "Together these used 16 vCPU-minutes."]}}